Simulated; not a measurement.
{"formula": "InSnICl2", "space_group": "P1", "property": "Bader charges", "method": {"name": "r²SCAN+rVV10, with Bader's analysis of the density", "program": "our DFT code", "known_error": "In our tests on over 100 crystals, our DFT code's and VASP's mean charges of an element differed by 0.01 e in the median, and by about 0.3 e at most, in perchlorates, where our DFT code's match a calculation with all the electrons."}, "notes": ["A Bader charge is not an oxidation state: in a salt it's usually smaller, and in an alloy it also counts how the atoms share the space.", "Our own script averages the atoms' charges, and gives any maximum of the density on a bond between two like atoms of a non-metal or metalloid to those atoms.", "The values leave out spin–orbit coupling.", "The remaining notes are on the crystal's structure and ground state.", "The gap of a halide in r²SCAN+rVV10 is typically 25 to 35% too narrow, by our tests.", "With spin–orbit coupling a gap in r²SCAN+rVV10 is usually too narrow, so it needn't be nearer the real one than the gap without."], "caution": "The crystal's structure or ground state is in some doubt; see the notes after the results.", "values": {"mean_charges_e": {"In": 0.74, "Sn": 1.18, "I": -0.49, "Cl": -0.71}, "mean_basin_volumes_Å3": {"In": 32.8, "Sn": 24.9, "I": 48.4, "Cl": 30.8}}, "structure": {"cell": {"a": 5.546, "b": 5.531, "c": 6.247, "alpha": 69, "beta": 106.78, "gamma": 85.41}, "sites": [["In", "1a", 0, 0, 0], ["Sn", "1a", 0.5484, 0.2451, 0.4027], ["I", "1a", 0.3137, 0.4915, 0.869], ["Cl", "1a", 0.5463, 0.7987, 0.3291], ["Cl", "1a", 1.006, 0.2336, 0.3576]], "relaxed_in": "r²SCAN+rVV10", "starting_structure": "a calculated one, made by putting other elements into a structure from the Materials Project or the Crystallography Open Database and relaxing it with the learned potential PET-OMat"}, "ground_state": {"method": "r²SCAN+rVV10", "program": "our DFT code", "energy_above_hull_meV_per_atom": 81, "magnetic_order": "none"}, "notes_on_the_results": {"notes": ["The remaining notes are on the crystal's structure and ground state.", "The crystal's relaxation moved far from the starting structure."]}, "run_times": {"this_property": ["Our DFT code, r²SCAN+rVV10 single point with Bader charges (5 atoms, 294 k-points): 25 s on 16 vCPUs (Intel Xeon)."]}}